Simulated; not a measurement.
{"formula": "HfTi4Zn5", "space_group": "P4/mmm", "property": "electric field gradients and quadrupole couplings", "method": {"name": "r²SCAN", "program": "dft", "known_error": "In our tests on 74 crystals, none a known magnet or with a U, 83 quadrupole couplings lay typically 10% from the measured ones, but small ones can be far off, and in four salts with nearly degenerate d orbitals Fe's Mössbauer splittings were mostly 1.6 to 3 times too large."}, "notes": ["The gradients are for atoms at rest. Vzz is the tensor's principal value of largest size. A coupling is the size of eQVzz/h, for the isotope's tabulated quadrupole moment Q (Stone, IAEA, INDC(NDS)-0833, 2021). A site's number counts its element's sites in the structure's order.", "Spin–orbit coupling is left out, which can move the gradients at and beside Hf. In our tests it moved some heavy elements' by next to nothing, and Bi's in Bi₂Se₃ by over half.", "The gradients are those of the magnetic state, whose order, uneven filling of the orbitals or slight distortion can give a site a gradient or an asymmetry that the structure's symmetry forbids. Where it makes a site's atoms differ, the largest is given. An NQR line leaves out the hyperfine field of that order, which would split it."], "caution": "Some of these results are doubtful; see the notes after them.", "structure": {"cell": {"a": 3.161, "c": 15.721}, "sites": [["Hf", "1a", 0, 0, 0], ["Ti", "2g", 0, 0, 0.2076], ["Ti", "2g", 0, 0, 0.4024], ["Zn", "1d", 0.5, 0.5, 0.5], ["Zn", "2h", 0.5, 0.5, 0.1114], ["Zn", "2h", 0.5, 0.5, 0.305]], "relaxed_in": "r²SCAN", "starting_structure": "a calculated one from the Alexandria database"}, "values": {"sites": {"Hf": {"Vzz_1e21_V_per_m2": 0.64, "asymmetry": 0.06, "isotope": "177Hf", "quadrupole_coupling_size_MHz": 52.2, "highest_NQR_line_MHz": 11.2}, "Ti1": {"Vzz_1e21_V_per_m2": 0.12, "asymmetry": 0.36, "isotope": "49Ti", "quadrupole_coupling_size_MHz": 0.689, "highest_NQR_line_MHz": 0.146}, "Ti2": {"Vzz_1e21_V_per_m2": -0.44, "asymmetry": 0.19, "isotope": "49Ti", "quadrupole_coupling_size_MHz": 2.66, "highest_NQR_line_MHz": 0.567}, "Zn1": {"Vzz_1e21_V_per_m2": -0.12, "asymmetry": 0.48, "Vzz_axis": "along c", "isotope": "67Zn", "quadrupole_coupling_size_MHz": 0.363, "highest_NQR_line_MHz": 0.105}, "Zn2": {"Vzz_1e21_V_per_m2": -0.2, "asymmetry": 0.34, "Vzz_axis": "along c", "isotope": "67Zn", "quadrupole_coupling_size_MHz": 0.584, "highest_NQR_line_MHz": 0.171}, "Zn3": {"Vzz_1e21_V_per_m2": -0.04}}}, "ground_state": {"method": "r²SCAN", "program": "dft", "energy_above_hull_meV_per_atom": 32, "magnetic_order": "antiferromagnetic", "kind_of_order_is_decided_in_this_method": false}, "notes_on_the_results": {"notes": ["At Zn1, a coarser mesh of k-points changes the gradient by 10%.", "At Zn3, a coarser mesh of k-points changes the gradient by 16%.", "At Hf, Ti1 and Ti2, a coarser mesh of k-points may change the gradient by up to a quarter, or by 0.04 × 10²¹ V/m² where it is small.", "At Zn3 the asymmetry comes out as 0.84, with Vzz along c, and 67Zn's coupling and highest NQR line as 0.109 and 0.03 MHz. Only Vzz is given as a value, and it shows only that the gradient is near zero, since in a metal so small a one may be mostly the k-mesh's noise.", "Where the asymmetry is near 1, Vzz's sign and axis say little.", "The remaining notes are on the crystal's structure and ground state.", "The magnetic order is undecided, since the lowest states are too close to rank with confidence. Only some starts reach its moments, and DFT often gives such a metal moments that the real one lacks, so this one's may not be real."]}, "run_times": {"this_property": ["r²SCAN single point with electric field gradients, 2 runs (20 atoms, spin-polarised): 89 s (312 k-points) and 2.4 min (588 k-points) on 16 vCPUs (AMD EPYC)."]}}